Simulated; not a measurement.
{"formula": "Th2TlH4", "space_group": "I4/mcm", "property": "plasma frequency and Fermi velocity", "method": {"name": "r²SCAN", "program": "The DFT code and BoltzTraP2 26.3.1", "known_error": "In our tests on 28 metals, its plasma frequencies missed the measured ones by 13% in the median and were mostly too high, most of all in the magnets Fe and FeSn, at 1.7 and 2.6 times the measured."}, "notes": ["BoltzTraP2 interpolated the bands from 102 irreducible k-points. The sums over the Fermi surface are at 300 K, without spin–orbit coupling. The plasma frequency is Drude's, unscreened. All electrons are taken to have one mean free path λ, which isn't calculated. Correlations that make electrons heavier are left out."], "values": {"plasma_frequency_eV": 3.24, "rms_fermi_velocity_1e5_m_per_s": 5.7, "resistivity_times_mean_free_path_1e-16_ohm_m2": 28.7, "lowest_plasma_frequency_eV": 2.73, "highest_plasma_frequency_eV": 4.08, "resistivity_times_mean_free_path_along_best_axis_1e-16_ohm_m2": 22.1, "resistivity_times_mean_free_path_along_worst_axis_1e-16_ohm_m2": 33.8}, "structure": {"cell": {"a": 7.775, "c": 6.603}, "sites": [["Th", "8h", 0.16, 0.66, 0], ["Tl", "4a", 0, 0, 0.25], ["H", "16l", 0.1278, 0.6278, 0.3497]], "relaxed_in": "r²SCAN", "starting_structure": "a calculated one, made by putting other elements into a structure from the Materials Project or the Crystallography Open Database and relaxing it with the learned potential PET-OMat"}, "ground_state": {"method": "r²SCAN", "program": "dft", "energy_above_hull_meV_per_atom": 0, "magnetic_order": "none"}, "notes_on_the_results": {"notes": ["The plasma frequency is 2.73 eV in the ab plane and 4.08 along c, with a root mean square of 3.24. On their own k-mesh, these sums have 0.18 states per eV and atom at the Fermi level.", "The resistivity times λ is 33.8 × 10⁻¹⁶ Ω m² in the ab plane and 22.1 along c, with a harmonic mean of 28.7."]}, "run_times": {"this_property": ["r²SCAN single point with band energies (14 atoms, 6×6×6 k-mesh, bands at 46 k-points): 27 s on 4 vCPUs (Intel Xeon).", "r²SCAN single point with band energies, 2 runs (14 atoms, 6×6×6 k-mesh): 9 s (bands at 102 k-points) and 16 s (bands at 320 k-points) on 16 vCPUs (Intel Xeon).", "BoltzTraP2, band interpolation and Boltzmann transport, 2 runs (14 atoms): 6 s (5 bands, 46 irreducible k-points) and 6 s (6 bands, 102 irreducible k-points) on 4 vCPUs (Intel Xeon).", "Together these used 9.3 vCPU-minutes."]}}